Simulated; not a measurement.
{"formula": "Cs2KAl3F12", "space_group": "R-3m", "property": "Bader charges", "method": {"name": "r²SCAN, with Bader's analysis of the density", "program": "our DFT code", "known_error": "In our tests on over 100 crystals, our DFT code's and VASP's mean charges of an element differed by 0.01 e in the median, and by about 0.3 e at most, in perchlorates, where our DFT code's match a calculation with all the electrons."}, "notes": ["A Bader charge is not an oxidation state: in a salt it's usually smaller, and in an alloy it also counts how the atoms share the space.", "Our own script averages the atoms' charges, and gives any maximum of the density on a bond between two like atoms of a non-metal or metalloid to those atoms.", "The remaining notes are on the crystal's structure and ground state.", "The gap of a halide in r²SCAN is typically 25 to 35% too narrow, by our tests."], "values": {"mean_charges_e": {"Cs": 0.94, "K": 0.9, "Al": 2.64, "F": -0.89}, "mean_basin_volumes_Å3": {"Cs": 35.6, "K": 18.2, "Al": 3.0, "F": 14.4}}, "structure": {"cell": {"a": 7.07, "c": 18.76}, "sites": [["Cs", "6c", 0, 0, 0.3829], ["K", "3a", 0, 0, 0], ["Al", "9d", 0.5, 0, 0.5], ["F", "18h", 0.1244, 0.8756, 0.1597], ["F", "18h", 0.1541, 0.8459, 0.7402]], "relaxed_in": "r²SCAN", "starting_structure": "a calculated one from the Materials Cloud three-dimensional crystals database, as copied in the data set Massive Atomic Diversity"}, "ground_state": {"method": "r²SCAN", "program": "our DFT code", "energy_above_hull_meV_per_atom": 0, "magnetic_order": "none"}, "run_times": {"this_property": ["Our DFT code, r²SCAN single point with Bader charges (18 atoms, 162 k-points): 16 s on 4 vCPUs (AMD EPYC)."]}}